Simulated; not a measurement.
{"formula": "NiZnAl4", "space_group": "I4_1/amd", "property": "orbital make-up of the electronic states", "method": {"name": "r²SCAN, with Löwdin's projections of the states", "program": "our DFT code", "known_error": "In our tests on 61 crystals, our DFT code and VASP agreed within 0.05 eV on a centre and 1 point on a share nine times in ten, but another choice of orbitals often changes a share by 10 to 60% of itself, and typically moves a centre by 0.1 eV, or by 0.3 for an early metal's d and 0.7 for a metal's p."}, "notes": ["Our DFT code projects the states on free atoms' orbitals, made orthogonal by Löwdin's method, and our own script averages over energy, so counts and shares are approximate.", "A shell's centre is the mean energy of the middle 80% of its filled states, over all its element's atoms, and its marks are the means around their 10% and 90% points. Its count includes its share of the bonds, so a formally empty shell has one too.", "In our tests against measurement (in arXiv:1505.05245 and arXiv:2007.11150), r²SCAN put the d states of Zn and Cd 1.6 to 3.2 eV too high.", "Energies are from the Fermi level, and states are counted down to −12 eV, or −17 for Zn 3d and Al 3p. A shell may have gaps between its marks, so its centre is a mean and needn't be a level. Weight in a distant band can pull a mark far out, and the centre too.", "Densities of states are of both spins, and are converged to about 5%, except beside narrow peaks and in dips. Those at the Fermi level are averaged over about 0.1 eV, so beside a steep edge they take in its tail.", "The rest of the states lies in shells that aren't named, such as most elements' outer s, or in no orbital, as between the atoms. Most metals' empty p shells aren't projected on, so their neighbours' counts and shares take in part of that weight."], "values": {"filled_shells": {"Ni 3d": {"electrons_per_atom": 8.9, "centre_eV": -2.5, "lower_mark_eV": -3.6, "upper_mark_eV": -1.4}, "Zn 3d": {"electrons_per_atom": 9.9, "centre_eV": -8.1, "lower_mark_eV": -8.3, "upper_mark_eV": -7.8}, "Al 3p": {"electrons_per_atom": 2.3, "centre_eV": -3.57, "lower_mark_eV": -7.9, "upper_mark_eV": -0.7}}, "states_at_the_fermi_level_per_eV_per_atom": 0.3, "mean_states_per_eV_per_atom_in_ranges_from_the_fermi_level": {"−1.5 to 0 eV": 0.41, "−0.3 to 0 eV": 0.3, "0 to 0.3 eV": 0.29, "0 to 1.5 eV": 0.23}, "shares_at_the_fermi_level_percent": {"Al 3p": 67, "Ni 3d": 12, "Zn 3d": 1, "the rest": 20}, "states_at_the_fermi_level_per_eV_per_atom_of_its_element": {"Ni 3d": 0.21, "Zn 3d": 0.01, "Al 3p": 0.3}}, "structure": {"origin_choice": 2, "cell": {"a": 5.809, "c": 11.38}, "sites": [["Ni", "4a", 0, 0.75, 0.125], ["Zn", "4b", 0, 0.25, 0.375], ["Al", "16f", 0.2317, 0, 0]], "relaxed_in": "r²SCAN", "starting_structure": "a calculated one from the Alexandria database"}, "ground_state": {"method": "r²SCAN", "program": "our DFT code", "energy_above_hull_meV_per_atom": 9, "magnetic_order": "none"}, "notes_on_the_results": {"notes": ["Within 1.5 eV of the Fermi level the density of states, per eV and atom and averaged over about 0.1 eV, is highest (0.60) at the lower end of that range. Within 1.5 eV of the Fermi level it is lowest (0.18) at +0.90 eV."]}, "run_times": {"this_property": ["Our DFT code, r²SCAN single point with density of states (12 atoms, 7×7×7 k-mesh, 13×13×13 k-mesh for the density of states): 18 s on 16 vCPUs (AMD EPYC)."]}}